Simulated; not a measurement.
{"formula": "K2SiN2", "space_group": "Ibam", "property": "effective masses", "method": {"name": "r²SCAN without spin–orbit coupling or phonons, as the bare bands' conductivity masses, averaged over each edge's carriers at 300 K", "program": "The DFT code and BoltzTraP2 26.3.1", "known_error": "In our tests against HSE06 with spin–orbit coupling, r²SCAN's mean masses were 8% off for the electrons of 12 semiconductors and 13% off for the holes of nine, which were mostly too light."}, "notes": ["A carrier's mass is the harmonic mean over directions.", "The distance to the next band is the least at one k-point, among the states within 0.1 eV of the edge.", "Coordinates of k are in the reciprocal axes of the conventional cell.", "The remaining notes are on the crystal's structure and ground state.", "The gap in r²SCAN is typically 20 to 30% too narrow, by our tests."], "structure": {"cell": {"a": 6.285, "b": 10.744, "c": 4.877}, "sites": [["K", "8j", 0.1441, 0.3441, 0], ["Si", "4a", 0, 0, 0.25], ["N", "8j", 0.1483, 0.0834, 0]], "relaxed_in": "r²SCAN", "starting_structure": "a calculated one, made by putting other elements into a structure from the Materials Project or the Crystallography Open Database and relaxing it with the learned potential PET-OMat"}, "values": {"electron_mass_mₑ": 0.42, "electron_masses_by_direction_mₑ": {"along a": 0.37, "along c": 0.42, "along b": 0.47}, "electron_density_of_states_mass_mₑ": 0.41, "effective_density_of_conduction_states_at_300_K_per_cm3": 6.6e+18, "conduction_bottom_at": "Γ", "distance_to_the_next_conduction_band_eV": 1.9, "hole_mass_mₑ": 1.6, "hole_masses_by_direction_mₑ": {"along c": 0.78, "along b": 2.3, "along a": 6.4}, "hole_density_of_states_mass_mₑ": 2.1, "effective_density_of_valence_states_at_300_K_per_cm3": 7.5e+19, "valence_top_at": "zone-boundary point k = (0, 1, 0)", "distance_to_the_next_valence_band_eV": 1.26}, "ground_state": {"method": "r²SCAN", "program": "dft", "energy_above_hull_meV_per_atom": 6, "magnetic_order": "none"}, "run_times": {"this_property": ["r²SCAN single point with band energies, 2 runs (10 atoms, 72 k-points): 5 s (bands at 39 k-points) and 6 s (bands at 65 k-points) on 4 vCPUs (AMD EPYC).", "r²SCAN single point with band energies, 4 runs (10 atoms, 72 k-points): from 4 s to 16 s (both of those: bands at 320 k-points) on 16 vCPUs, summing to 37 s.", "BoltzTraP2, band interpolation and Boltzmann transport (10 atoms, 2 bands, 400 irreducible k-points): 12 s on 4 vCPUs (AMD EPYC).", "Together these used 11 vCPU-minutes."]}}